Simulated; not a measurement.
{"formula": "CaSc2TiO6", "space_group": "R3", "property": "point defect", "of": {"defect": "O vacancy", "site": ["O", "9b", 0.0786, 0.7088, 0.2828]}, "method": {"name": "DD-RSH-CAM supercell at one k-point, with the atoms held where r²SCAN left them after a search in PBEsol, and corrected for its size", "program": "Our DFT code for the hybrid's energies, with VASP 6.6.1 for the search and the defect's orbitals, our DFT code for the band gap and the permittivities, and pydefect 0.10.1 for the correction", "known_error": "Seven anion vacancies' levels were 0.2 eV from measured ones on average. Those checks against measurement, and any on this hybrid's levels in the notes, took its energies from VASP, and weren't repeated with our DFT code's, which are used here."}, "notes": ["The remaining notes are on the crystal's structure and ground state.", "In a wide-gap oxide of Ti, V, Nb, Ta, Mo or W, the gap in r²SCAN is typically 0 to 15% below the measured edge of absorption, by our tests."], "caution": "Some of these results are doubtful; see the notes after them.", "structure": {"cell": {"a": 5.356, "c": 14.302}, "sites": [["Ca", "3a", 0, 0, 0], ["Sc", "3a", 0, 0, 0.2195], ["Sc", "3a", 0, 0, 0.7236], ["Ti", "3a", 0, 0, 0.5177], ["O", "9b", 0.0182, 0.3345, 0.1246], ["O", "9b", 0.0786, 0.7088, 0.2828]], "relaxed_in": "r²SCAN", "starting_structure": "a calculated one from the Alexandria database"}, "values": {"host_band_gap_eV": 6.64, "stable_charges": [2, 1, 0], "further_charges_may_be_stable": true, "transition_levels": [{"charges": "+2/+1", "above_valence_band_eV": 4.36, "below_conduction_band_eV": 2.28}, {"charges": "+1/0", "above_valence_band_eV": 5.02, "below_conduction_band_eV": 1.63}]}, "ground_state": {"method": "r²SCAN", "program": "our DFT code", "energy_above_hull_meV_per_atom": 74, "magnetic_order": "none"}, "notes_on_the_results": {"notes": ["Charges from +2 to 0 were calculated, in a supercell of 60 atoms whose images lie 9.5 Å apart. There, at one mean-value k-point, away from Γ, VASP relaxed seven defect structures with PBEsol, and then, with r²SCAN, the best at each charge that the defect held. A relaxation stops, often at its first step in the second functional, once it is predicted to gain under 4 meV more in the first or 8 meV in the second, and that gain is counted. One that runs out of steps may have up to 50 meV left. The size correction (after Kumagai and Oba) uses a static permittivity of 21 to 22 by axis. Of two sites it is on the one that is lowest at a charge of +2, by 0.49 eV in PBEsol. Its other charges were started only there, and on another site its levels may differ.", "VASP then ran DD-RSH-CAM on three of the defect's structures and on the perfect cell, with the atoms held. Those are the states that were stable in r²SCAN or might become so, and the hybrid hasn't tested any other charge. The valence-band top is the perfect cell's highest level, moved by r²SCAN's step from its k-point to the true top, and the gap of 6.6 eV is DD-RSH-CAM's by our DFT code. DD-RSH-CAM's share of exact exchange falls from 100% at short range to 22% at long range, which is the inverse of the crystal's electronic permittivity, and is half way between at 0.3 Å. Where a band edge is made of d levels whose shell isn't full, DD-RSH-CAM's gap can be far too wide: by 1 to 3 eV in the monoxides from MnO to NiO (Liu et al., 2020, J. Phys.: Condens. Matter 32, 015502). In our tests it is 0.7 eV too wide in TiO₂, whose shell is empty, and in LiCoO₂, whose cobalt has no moment, it is 6.5 eV where HSE06 gives 4.2. Our DFT code then ran each of VASP's DD-RSH-CAM supercells again, with its own PAW files, starting from VASP's spins, and sought no other spin. The hybrid's energies and forces, the potentials for its size corrections and the perfect cell's levels are all our DFT code's. VASP's runs give only the shapes and heights of the defect's orbitals, which decide whether a state counts, and the atoms' shares of the spin.", "As the Fermi level rises through the gap, the defect's charge goes from +2 to +1, then 0. (+2/+1) lies 4.36 eV above the valence-band top and 2.28 eV below the conduction-band bottom. (+1/0) lies 5.02 eV above the valence-band top and 1.63 eV below the conduction-band bottom. No negative state was found to be stable in the gap.", "Counting from the valence-band top, the study from r²SCAN's energies, in HSE06's gap of 5.2 eV, has (+2/+1) at 3.49 eV; (+1/0) at 4.10 eV. That puts (+2/+1) 1.71 eV and (+1/0) 1.11 eV below HSE06's conduction-band bottom.", "At a charge of +2, its 2 nearest Sc (at first 2.02 to 2.14 Å away) move about 0.25 Å outwards, its nearest Ti (at first 2.05 Å away) moves about 0.15 Å outwards, and its nearest Ca (at first 2.24 Å away) moves by under 0.05 Å on average. At a charge of +1, with one unpaired electron and 48% of the atoms' spin on one Ti, its 2 nearest Sc (at first 2.02 to 2.14 Å away) move about 0.15 Å outwards, its nearest Ti (at first 2.05 Å away) moves about 0.1 Å outwards, and its nearest Ca (at first 2.24 Å away) moves about 0.05 Å inwards. At a charge of 0, its 2 nearest Sc (at first 2.02 to 2.14 Å away) move about 0.05 Å outwards, its nearest Ti (at first 2.05 Å away) moves by under 0.05 Å on average, and its nearest Ca (at first 2.24 Å away) moves about 0.1 Å inwards.", "At a charge of +2, DD-RSH-CAM leaves a force of 0.7 eV/Å, net of any in the perfect cell, on an atom, so that state might gain up to some tenths of an eV by relaxing.", "No run was made at a negative charge, since the search stops where PBEsol shows no level of the defect's own for more electrons, so such a state isn't ruled out."]}, "run_times": {"this_property": ["Our DFT code, r²SCAN DFPT permittivity and Born charges with their ground state (10 atoms, 98 k-points, further k-points of its own for the field's response): 5 s on 16 vCPUs (AMD EPYC).", "Our DFT code, RPA@r²SCAN dielectric matrix at one q-point with its ground state (10 atoms, 4 k-points, 1,063 empty bands, 150 eV screening cutoff): 12 s on 16 vCPUs (Intel Xeon).", "Our DFT code, DD-RSH-CAM single point (10 atoms, 50 k-points): 11 s on 16 vCPUs (AMD EPYC).", "Our DFT code, DD-RSH-CAM's screened stand-in single point with band energies (10 atoms, 50 k-points, bands at 3 k-points): 86 s on 16 vCPUs (Intel Xeon).", "Our DFT code, r²SCAN single point (10 atoms, 98 k-points): 8 s on 4 vCPUs (Intel Xeon).", "Our DFT code, HSE06 single point with band energies (10 atoms, 50 k-points, bands at 3 k-points): 33 s on 16 vCPUs (AMD EPYC).", "Our DFT code, r²SCAN single point with band energies (10 atoms, 196 k-points, bands at 4 k-points): 16 s on 4 vCPUs (AMD EPYC).", "Our DFT code, r²SCAN DFPT Γ-point phonons, permittivity and Born charges with their ground state (10 atoms, 98 k-points, further k-points of its own for the field's response): 20 s on 16 vCPUs (AMD EPYC).", "pydefect, finite-size charge corrections, 11 runs: 2 to 3 s each on 4 vCPUs, summing to 23 s.", "Our DFT code, DD-RSH-CAM single point of a supercell, 4 runs (1 k-point): from 79 s (59 atoms) to 4.9 min (59 atoms, spin-polarised) on 4 vCPUs (Intel Xeon), summing to 11 min.", "Its runs, timed or not, include those on the perfect crystal, and the semilocal search for the defect's structures."]}}